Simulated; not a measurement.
{"formula": "Nb3FeB7", "space_group": "Cmcm", "property": "Mössbauer parameters", "of": {"nucleus": "57Fe"}, "method": {"name": "r²SCAN", "program": "dft", "known_error": "In our tests its isomer shifts missed 37 measured ones by 0.07 mm/s on average, and its splittings were typically a quarter off, but far more in FeSi, FeP and FeSe and where d orbitals are nearly degenerate."}, "notes": ["The parameters are for atoms at rest. Velocities are for the γ ray of 14.41 keV. The splitting has the sign of eQVzz, for the excited level's tabulated quadrupole moment Q of +160 mb (Stone, IAEA, INDC(NDS)-0833, 2021).", "The isomer shift is against α-iron, at room temperature, from the density at the nucleus by a straight line that is fitted to the measured shifts of 37 sites.", "The remaining notes are on the crystal's structure and ground state.", "r²SCAN puts the magnetic metals Cr, Fe and Co too low in energy beside many of their compounds, so one that has been made can seem unstable, most of all where that element is among its competing phases."], "structure": {"cell": {"a": 3.166, "b": 14.317, "c": 8.772}, "sites": [["Nb", "4c", 0, 0.2479, 0.25], ["Nb", "8f", 0, 0.1067, 0.5542], ["Fe", "4c", 0, 0.0491, 0.25], ["B", "4c", 0, 0.4342, 0.25], ["B", "8f", 0, 0.2728, 0.533], ["B", "8f", 0, 0.3681, 0.6513], ["B", "8f", 0, 0.485, 0.5945]], "relaxed_in": "r²SCAN", "starting_structure": "a calculated one from the Alexandria database"}, "values": {"sites": {"Fe": {"isomer_shift_mm_per_s": 0.26, "quadrupole_splitting_mm_per_s": -0.3, "Vzz_1e21_V_per_m2": -1.75, "asymmetry": 0.46, "Vzz_axis": "along c"}}}, "ground_state": {"method": "r²SCAN", "program": "dft", "energy_above_hull_meV_per_atom": 22, "magnetic_order": "none"}, "notes_on_the_results": {"notes": ["By Löwdin's projections, Fe's d orbitals hold 6.91 electrons, and dxy + dx²−y² − (dxz + dyz)/2 − dz² is −0.05, with z along the axis of Vzz. These counts move charge from anions to cations, so they compare only between sites with like neighbours, and to about 0.03 electron. A positive imbalance makes Vzz more positive, but uneven p orbitals, which aren't counted, often outweigh it."]}, "run_times": {"this_property": ["r²SCAN single point with electric field gradients, 2 runs (22 atoms): 20 s (540 k-points) and 21 s (1,120 k-points) on 16 vCPUs.", "r²SCAN single point (22 atoms, 480 k-points): 16 s on 16 vCPUs (AMD EPYC).", "Together these used 15 vCPU-minutes."]}}